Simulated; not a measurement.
{"film": "amorphous Y₂O₃", "guest": "Rh", "charge": "+1", "method": "Plane-wave PAW DFT in our DFT code, at Γ, in fixed periodic cells with one added atom of the guest. Many starts were proposed by a learned potential, and r²SCAN found every structure here, with a cutoff of 330 eV, coarse grids and a held total spin. Energies are single points at those structures, with a free spin and the program's search for lower electronic states, in r²SCAN, r²SCAN+rVV10 and PBEsol at 570 eV, and in HSE06 and DD-PBE0 at 510 eV. (The cutoffs are smooth, and the program's warnings quote their upper ends, 10% higher.) Another method may prefer another site, spin or path than r²SCAN's. DD-PBE0 is PBE0 with 1/ε∞ of exact exchange, here 0.26. A full shell with a wide gap was tested for a magnetic state only in r²SCAN. There is no spin–orbit coupling, and no thermal or zero-point term. A cell's highest filled and lowest empty Kohn–Sham levels are given where they lie at the guest, shifted for its images, which can put them outside the gap.", "cells": "The film is modelled by 6 periodic cells, with no surface, which were chosen from 12 for a low energy and a wide gap. First the learned potential PET-MAD-S 1.6 quenched them from the melt at a median rate of about 600 K/ps, with springs to keep hot anions from pairing. r²SCAN, in an earlier build of our DFT code, then aged each by keeping whichever of over 100 local disturbances lowered it, and r²SCAN+rVV10 relaxed it to zero stress. This record uses 1 of them. Cell 1 is left out, as its film partly crystallised during the searches.", "check_against_measurements": "This film and charge haven't been checked. In the method's main check, which it missed, singly charged ions' barriers in SiO₂ and As₂Se₃ were about a quarter too low. Six looser comparisons were from 56% too low to 31% too high, and four disputed or doubtful measurements were missed by factors of 2 to 9.", "known_errors": "Cells' barriers scatter by a median 21% of their mean. A missed chain leaves a barrier too high, and a missed site too low. Searched twice as hard from another seed, 11 barriers under 2.8 eV moved by a mean of 7% (37% at worst). Higher ones are usually too high: 11 moved by a mean of 12% (39% at worst), mostly downwards. The RPA, at r²SCAN's structures, differed from 113 full shells' barriers by a mean of 4%, and VASP's r²SCAN from 14 barriers by 1%. In cells four times as large, 9 barriers at charge +1 moved by a mean of 1.4%, and 3 other saddles weren't found again. Real films have rarer and deeper traps, and other defects, than a few small cells do.", "film_alone": {"atoms_in_a_cell": {"O": 63, "Y": 42}, "density_g_per_cm3": 5.19, "r²SCAN_permittivity_at_Γ_as_a_median_of_three_cells": {"static": 17.87, "optical": 3.85}, "gap_at_Γ_eV": {"r²SCAN": 4.22, "r²SCAN+rVV10": 4.15, "PBEsol": 3.64, "HSE06": 5.21, "DD-PBE0": 6.03}}, "definitions": "A cell's barrier is the highest top on the lowest chain of hops found that takes the guest from its lowest site to a site at least 10 Å away, and counts from the lowest site. The search, in r²SCAN, pulled the guest from the low sites in many directions, ran elastic bands between some of them, converged the saddles that mattered, and relaxed to both sides of each. The other methods were run only at the first site and r²SCAN's one or two highest tops, so they can miss their own highest. It's that atom's own barrier, with no field and no other defect. The charge is the whole cell's, and the barrier has no correction for its images. The film's strain energy is that of its atoms as they stand, with the guest taken away, over the untouched film. Its lasting change compares the last site with the first, each emptied and relaxed. Two of the film's atoms count as bonded up to 0.33 Å over their covalent radii's sum, unless both are Si, Ge, B or P and they share two or more N, O or C neighbours. A bond is listed as broken or made only if their distance also changes by over 0.5 Å, and a metal's contacts with metals, Si or Ge aren't listed.", "this_charge's_mean_energy_over_the_stablest_at_mid-gap_eV": {"r²SCAN": 0.0, "HSE06": 0.0}, "mean_barrier_eV": {"r²SCAN": 3.26, "r²SCAN+rVV10": 3.29, "PBEsol": 3.04, "HSE06": 3.2, "DD-PBE0": 3.23}, "methods_spread_percent_of_r²SCAN's": 8, "rates": {"about": "log₁₀ of the rate a second of such a move, from each method's mean barrier, with an assumed prefactor of 10¹³ a second, no field, and the film and the charge unchanged. An error of 0.2 eV is 1.5 powers of ten at 400 °C.", "100 °C": {"r²SCAN": -31.0, "r²SCAN+rVV10": -31.4, "PBEsol": -28.1, "HSE06": -30.2, "DD-PBE0": -30.6, "r²SCAN's_slowest_and_fastest_cells": [-31.0, -31.0]}, "400 °C": {"r²SCAN": -11.4, "r²SCAN+rVV10": -11.6, "PBEsol": -9.8, "HSE06": -11.0, "DD-PBE0": -11.2, "r²SCAN's_slowest_and_fastest_cells": [-11.4, -11.4]}}, "by_cell": {"cell 2": {"search": "25 paths that a learned potential proposed, 466 pulls and 37 bands met 308 sites and 106 converged saddles, in 28,070 force calls, of which the last 5,383 gained little or nothing. It had gone on from a lower site that was found after it first ended.", "barrier_eV": {"r²SCAN": 3.26, "r²SCAN+rVV10": 3.29, "PBEsol": 3.04, "HSE06": 3.2, "DD-PBE0": 3.23}, "r²SCAN": {"lowest_site": {"film's_bonds_changed": {"broken": {"Y–O": 5}, "made": {"Y–O": 5}}, "neighbours_Å": "O 2.03, O 2.11, O 2.11, O 2.17, Y 2.79", "guest's_Bader_charge_e": 0.37, "cell's_moment_μB": 0, "highest_filled_level": {"over_the_film's_valence_edge_eV": 1.44, "share_on_the_guest": 0.69}, "lowest_empty_level": {"over_the_film's_valence_edge_eV": 3.97, "share_on_the_guest": 0.46}, "film's_strain_energy_eV": 1.25, "atoms_within_3.6_Å_of_the_guest_xyz": "O -1.43 0.18 1.42; O 1.58 -0.12 -1.39; O 1.62 0.47 1.27; O -1.60 -0.78 -1.24; Y 0.24 -1.88 -2.04; Y 0.02 2.02 2.08; Y 2.80 -1.20 0.20; Y -2.35 -1.83 0.68; O 1.43 -2.84 -0.54; Y -2.27 1.06 -2.31; Y 0.94 1.27 -3.04; O 1.14 3.20 0.59; O -0.79 2.61 -2.22; Y 2.91 2.07 -0.21"}, "highest_top": {"distance_from_the_lowest_site_Å": 3.0, "film's_bonds_changed_since_then": {"broken": {"Y–O": 7}, "made": {"Y–O": 4}}, "neighbours_Å": "O 2.14, O 2.14, O 2.16, O 2.16, Y 2.39, Y 2.61, O 2.65, Y 2.79", "guest's_Bader_charge_e": 0.47, "cell's_moment_μB": 0, "highest_filled_level": {"over_the_film's_valence_edge_eV": 1.11, "share_on_the_guest": 0.67}, "lowest_empty_level": {"over_the_film's_valence_edge_eV": 3.47, "share_on_the_guest": 0.55}, "film's_strain_energy_eV": 3.42, "atoms_within_3.6_Å_of_the_guest_xyz": "O -0.16 2.08 -0.51; O 0.53 -0.41 -2.03; O -0.58 0.56 2.00; O -0.14 -1.96 0.90; Y -2.29 0.59 0.31; Y 1.62 -0.85 1.86; O 2.57 0.49 0.35; Y 1.80 1.50 -1.52; O -2.79 -1.18 -1.10; Y -1.11 -1.72 -2.49"}, "hops": [{"top_eV": 1.96, "neighbours_at_the_top_Å": "O 2.06, O 2.10, O 2.48, O 2.54, Y 2.77, Y 2.78, Y 3.63", "next_site_eV": 1.3, "neighbours_there_Å": "O 1.98, O 2.11, O 2.12, O 2.17, Y 2.83", "guest_moves_Å": 2.3, "film's_largest_move_Å": 0.8, "lesser_sites_passed": 2}, {"top_eV": 3.26, "neighbours_at_the_top_Å": "O 2.14, O 2.14, O 2.16, O 2.16, Y 2.39, Y 2.61, O 2.65, Y 2.79", "next_site_eV": 1.39, "neighbours_there_Å": "O 2.04, O 2.13, O 2.23, O 2.23, Y 2.77, Y 2.81", "guest_moves_Å": 4.9, "film's_largest_move_Å": 2.0, "lesser_sites_passed": 5}, {"top_eV": 2.34, "neighbours_at_the_top_Å": "O 1.98, O 2.03, Y 3.03, Y 3.31", "next_site_eV": 0.77, "neighbours_there_Å": "O 2.07, O 2.10, O 2.17, O 2.32, Y 2.83, Y 3.18", "guest_moves_Å": 1.5, "film's_largest_move_Å": 0.6}, {"top_eV": 2.49, "neighbours_at_the_top_Å": "O 2.08, O 2.10, O 2.27, O 2.42, O 2.51, Y 2.70", "next_site_eV": 1.71, "neighbours_there_Å": "O 2.06, O 2.06, O 2.10, O 2.33, Y 2.66", "guest_moves_Å": 1.2, "film's_largest_move_Å": 1.2, "lesser_sites_passed": 2}, {"top_eV": 2.89, "neighbours_at_the_top_Å": "O 2.08, O 2.12, O 2.39, O 2.44, O 2.53, Y 2.56, O 2.64, Y 2.84", "next_site_eV": 2.39, "neighbours_there_Å": "O 2.05, O 2.10, O 2.13, O 2.17, Y 2.65, O 2.66, Y 2.69, Y 2.86", "guest_moves_Å": 2.4, "film's_largest_move_Å": 1.0, "lesser_sites_passed": 3}, {"top_eV": 3.06, "top_is": "the highest point of a pull or a band, as no saddle converged", "neighbours_at_the_top_Å": "O 2.10, O 2.13, O 2.14, O 2.15, Y 2.72, Y 2.77", "next_site_eV": 2.71, "neighbours_there_Å": "O 2.01, O 2.02, O 2.18, O 2.21, Y 2.56, Y 2.62", "guest_moves_Å": 1.4, "film's_largest_move_Å": 0.9}], "film's_bonds_changed_at_the_end": {"broken": {"Y–O": 10}, "made": {"Y–O": 8}}, "lasting_change_in_the_film_eV": 0.0}}}, "run_times": ["further relaxations at one charge, in r²SCAN at the searches' cutoff, in our DFT code (106 atoms): 89 s on one H100.", "a stretch of the search for hops, in r²SCAN at the searches' cutoff, in our DFT code, 4 runs (106 atoms): 330 to 1,171 s each on one H100.", "searches for saddles and their ends with a learned potential, and not DFT, 4 runs (106 atoms): 228 to 409 s each on one shared H100.", "saddles from proposed paths, in r²SCAN at the searches' cutoff, in our DFT code, 2 runs (106 atoms): 240 to 355 s each on one H100.", "bands that could complete a lower chain, in r²SCAN at the searches' cutoff, in our DFT code, 2 runs (106 atoms): 39 to 44 s each on one H100.", "relaxations of the film with the guest taken out, in r²SCAN at the searches' cutoff, in our DFT code, 2 runs (105 atoms): 172 to 334 s each on 4 vCPUs (AMD EPYC 9755).", "single points in r²SCAN, with the search for lower states, in our DFT code, 3 runs (105 to 106 atoms): 201 to 1,766 s each on 8 vCPUs (AMD EPYC 9755).", "single points in r²SCAN, then r²SCAN+rVV10, then PBEsol, with the search for lower states, in our DFT code, 2 runs (106 atoms): 351 to 446 s each on 8 vCPUs (AMD EPYC 9755).", "single points in HSE06, then DD-PBE0, with the search for lower states, in our DFT code, 2 runs (106 atoms): 33 to 42 s each on one H100."]}